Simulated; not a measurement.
{"film": "amorphous In–Ga–Zn oxide (In:Ga:Zn = 3:2:1)", "defect": "one or two trapped holes", "series": "Trapped holes in amorphous In–Ga–Zn oxide (In:Ga:Zn = 3:2:1), from site to site", "method": "Plane-wave PAW DFT in our DFT code, at the one k-point (¼, ¼, ¼) and at the film's own fixed lattice. r²SCAN found the structures, with the middle of a smooth cutoff at 330 eV in the searches and then at 540 eV. HSE06, DD-PBE0 and HISS are single points at those structures, at 510 eV. DD-PBE0 has 1/ε∞ = 0.267 of exact exchange, by the film's calculated ε∞, and HISS is a double range-separated hybrid. An even number of electrons was relaxed without spin, and then tested for a lower magnetic state in r²SCAN, but not in the hybrids. \"HSE06, relaxed\" is no single point, but has each structure converged again in HSE06. At each charge DFT relaxed starting structures about the site. Where a first round of those gave a form of the wanted sort, with an even number of electrons, a learned potential proposed more. The lowest form of that sort was taken, which needn't be the lowest in the cell. Where hops were searched, it then settled, step by step, into any lower minimum that it reaches with its charge kept, either over less than 0.2 eV or, if that minimum is no hop away, by a way no higher than its lowest hop. The film wasn't annealed about it. No atom comes or goes, and charge 0 is the perfect film. At +2 two O are bonded, as a peroxide. The first starts lay within about 3.5 Å of the chosen O, and were followed wherever they relaxed to. At +1 one hole is trapped, within 4.2 Å of the chosen O, and may lie on other atoms. A single hole counts as trapped if two atoms have at least 0.45 of its spin in r²SCAN, by Hirshfeld's moments. r²SCAN tends to spread a hole, and to distort the film too little about it. It may find none where a hybrid would, and the hybrids' single points may bind one too weakly. That, or a missed form, would make the correlation energy U too low. So a hole was also relaxed in HSE06 directly, with the metals pushed back from one O near the defect, and the spin set there. It began from r²SCAN's lowest minimum, or from the form with no hole, and r²SCAN's starts may include its result. In \"HSE06, relaxed\", levels and comparisons between sites take the lower of the two forms, unless that hole went over 4.2 Å away. Where it's over 0.1 eV the lower, those comparisons leave out the other methods' values that involve this charge, as a film's means always do. They leave out those values in every method where HSE06's hole didn't stay at the defect, and r²SCAN's lies over 0.2 eV above one that spread or went elsewhere. A formation energy has the Fermi level at the same method's conduction edge and has Kumagai and Oba's correction for a charge's images. A level (q/q′) is the Fermi level at which those charges' lowest forms tie. Unless they say otherwise, levels are counted from the same method's conduction edge in the perfect cell, with its atoms at rest, so a positive one is in the band. The valence edge is that cell's highest filled level, and a level under it means that the holes would rather be in the band. Two charges' forms may lie at different places, and what is calculated from both then includes the energy of that move. The edges are from a 2×2×2 mesh through Γ. Electrons that spread over more than a quarter of the atoms are the band's, and give no value. Atoms' charges and spins, lengths and harmonic wavenumbers are r²SCAN's, the last with all but the defect's own atoms held. A free energy adds the ideal gases, those atoms' modes and an O₂'s spin states, less the chosen O's three modes for each O of the film that those atoms include or replace, and no other change in the film's vibrations or edges. To see whether the glass itself had relaxed, each of r²SCAN's forms was undone and relaxed, which can miss a gain. A form one hop away wasn't, and may include one. It's the end of a hop that was recorded, and others may end lower. In, Ga and Zn count as bonded to O, F or N within 2.65, 2.35 and 2.5 Å, and to Cl within 0.35 more. Two anions are bonded within 2.1 Å, or 2.3 with Cl. A metal's count of O leaves out an added O₂. Its bond to O is broken or made if it passes that length by 0.15 Å on both sides. Coordinates are in Å from the middle of the defect's anions, or from the O that has most of a lone hole, as are a form's distances to the chosen site and to other forms. The film's change leaves out any atom that is added or taken out, with its bonds.", "film's_making": "The film is modelled by 8 cubic, periodic and stoichiometric cells of 174 atoms, with no surface and no hydrogen of their own. A learned potential cooled each from a melt, at 10 K/ps from 1,900 to 700 K, at no pressure. r²SCAN relaxed the cells to zero pressure, though a cube keeps a shear stress of about 1 GPa, and aged them: it put a vacancy (neutral, and +2) or a proton at each O, or a hydride beside each metal atom, relaxed, undid that and relaxed again, and kept any form that was over 0.04 eV lower with no O–O or metal–metal bond. A wider search can still find lower ones. A sputtered or ALD film isn't made so, and its structure may differ.", "known_errors": "At 30 sites of ten such defects in three compositions, r²SCAN's search was repeated with up to twice the starts and other random shakes. Of their 55 forms, 51 kept their energy within 0.05 eV. The other four differed by 0.3 to 0.5 eV (20 to 35% of r²SCAN's mean gap), two each way, so a search can miss a lower form. In cells four times as large, relaxed again in r²SCAN at the lower cutoff and with no new search, 55 formation energies moved by 0.13 eV, and 39 levels by 0.12 (root mean squares; both about 9% of that gap). Those of charged added O, of two holes and of two trapped electrons moved by up to 0.5. One lone hole spread further there. At the same structures, 16 r²SCAN levels differed in VASP by 0.04 eV, and 47 formation energies by 0.08 (root mean squares; 3 and 6% of that gap). From each method's conduction edge, 27 two-electron levels of added O, and of N, F or Cl in an O's place, lay on average 0.60 eV higher in r²SCAN than in the RPA with G₀W₀'s edge, and 0.42 higher in HSE06 (20 and 14% of G₀W₀'s gap). DD-PBE0's and HISS's differed from the RPA's by 2 and 4% of it (root mean squares).", "lab_check": "No energy or level of this defect in an amorphous film was compared with a measurement, so those and their trends with composition are unchecked. We found no sound measured energy of a peroxide of In, Ga or Zn. In crystals, the enthalpies of making Li₂O₂, SrO₂ and BaO₂ from their metals' oxides and O₂ were compared with measured ones, at 298 K and with r²SCAN's harmonic modes. HSE06's were too high by 0.29 eV for each added O (a root mean square; 49% of their size), which misses our bar of 0.2 eV, DD-PBE0's by 49%, HISS's by 41% and r²SCAN's by 27%. HSE06's changes between metals were off by 17% of the measured changes, within our bar of 50%. In crystalline β-Ga₂O₃ a spin resonance is put down to a hole that traps itself on one O, though that is disputed. r²SCAN's search found none there, which is a miss. HSE06's direct relaxation was added after that, and so doesn't count, but traps one, with its level 0.14 eV (3% of the gap) over the valence edge. HSE06's gap of amorphous InGaZnO₄ is 21% under measured ones, and DD-PBE0's and HISS's are 8 to 9% over.", "cell": {"atoms": "In36 Ga24 Zn12 O102", "side_Å": 12.99, "film's_density_g/cm³": 6.15}, "site": "cell 3, site 91, an O that was chosen for having the largest share of its cell's highest filled level in r²SCAN", "that_O_in_the_perfect_film": {"its_metals_(and_how_many_O_each_has)": "Ga at 1.96 Å (5 O), Zn at 1.97 Å (4 O), Zn at 2.04 Å (5 O), In at 2.32 Å (6 O)", "Bader_charge_e": -1.3, "electron's_potential_energy_over_the_mean_at_O_eV": 0.58, "atoms_within_3.5_Å_of_it_xyz": "O 0.00 0.00 0.00; Ga -1.64 1.06 -0.16; Zn 0.18 -1.86 -0.60; Zn -0.42 -0.28 1.97; In 1.58 1.66 0.37; O -2.40 -0.24 0.99; O -0.47 2.57 0.35; O 1.53 0.54 2.20; O -1.41 1.39 -2.07; O 1.45 1.62 -1.95; O 2.27 -1.85 -0.11; O 0.91 -1.63 -2.41; Zn 2.73 -0.68 -1.58; O -1.43 -2.88 -0.40; In 0.42 0.21 -3.22; O -0.17 -2.15 2.60; O 3.43 0.56 -0.14"}, "cell's_gap_eV": {"r²SCAN": 1.45, "HSE06": 2.5, "DD-PBE0": 3.36, "HISS": 3.44, "HSE06, relaxed": 2.59}, "calculated_static_permittivity_in_the_correction": 14.0, "charges": [{"charge": "+2", "starting_structures": "58, of which 1 shared their charge with a band, or had no bond to hold it", "it_is": "a peroxide ion", "bonds": ["O–O at 1.489 Å"], "its_anions": [{"atom": "O", "its_metals_(and_how_many_O_each_has)": "Zn at 2.07 Å (4 O), In at 2.12 Å (6 O)", "Bader_charge_e": -0.7}, {"atom": "O", "its_metals_(and_how_many_O_each_has)": "In at 2.09 Å (6 O), In at 2.24 Å (6 O)", "Bader_charge_e": -0.7}], "from_the_chosen_site_Å": 2.26, "film's_change": {"furthest_move": "O by 1.81 Å", "move_over_0.5_Å": "2 O, 1 Zn and 1 In", "bonds_broken": "2 In–O, 1 Ga–O and 4 Zn–O", "bonds_made": "2 In–O and 1 Zn–O"}, "atoms_within_3.5_Å_xyz": "O -0.26 -0.69 0.05; O 0.26 0.69 -0.05; Zn 1.56 -1.69 0.00; In 0.44 0.83 2.18; In -1.40 1.94 -0.26; In -0.67 -1.30 -1.94; O 2.18 -0.53 1.49; O -2.80 0.28 -0.51; O -1.80 1.24 1.89; O 1.85 -1.36 -1.86; Zn 1.86 0.78 -2.33; O 0.05 0.20 -3.31; O 0.94 -3.03 1.24; O 2.92 1.55 -0.90; O -0.60 -3.19 -1.11; O 0.37 3.38 -0.53; Ga -3.19 0.06 1.31", "its_own_atoms'_wavenumbers_cm⁻¹": [878, 499, 426, 377, 329, 198], "formation_energy_eV": {"r²SCAN": 2.55, "HSE06": 2.79, "DD-PBE0": 3.53, "HISS": 3.62, "HSE06, relaxed": 2.85}, "of_which_the_images'_correction_in_r²SCAN_eV": 0.38}, {"charge": "+1", "starting_structures": "11", "atoms_with_at_least_0.1_of_the_hole's_spin": [{"atom": "O", "its_metals_(and_how_many_O_each_has)": "Ga at 1.98 Å (5 O), Zn at 1.98 Å (4 O), Zn at 2.10 Å (5 O)", "Bader_charge_e": -0.92, "spin": 0.63}, {"atom": "O", "its_metals_(and_how_many_O_each_has)": "Ga at 1.90 Å (5 O), Zn at 2.13 Å (5 O), In at 2.21 Å (6 O), In at 2.34 Å (5 O)", "Bader_charge_e": -1.21, "spin": 0.19, "from_the_first_Å": 2.34}], "from_the_chosen_site_Å": 0.34, "film's_change": {"furthest_move": "O by 0.40 Å", "bonds_broken": "1 In–O and 1 Zn–O", "bonds_made": "1 In–O and 1 Zn–O"}, "atoms_within_3.5_Å_xyz": "O 0.00 0.00 0.00; Ga -1.48 1.31 -0.15; Zn 0.45 -1.82 -0.63; Zn -0.21 -0.08 2.08; O -2.08 -0.03 1.06; O -0.20 2.69 0.44; O 1.60 1.56 -1.62; O -1.20 1.62 -2.01; O 1.70 0.66 2.21; In 1.94 2.13 0.68; O 2.52 -1.55 -0.12; O -1.20 -2.74 -0.35; O 1.10 -1.53 -2.42; Zn 2.93 -0.18 -1.44; O 0.07 -1.97 2.64; In 0.76 0.34 -3.23; In -2.99 -1.74 -0.24", "formation_energy_eV": {"r²SCAN": 1.32, "HSE06": 1.65, "DD-PBE0": 2.02, "HISS": 2.08, "HSE06, relaxed": 1.66}, "of_which_the_images'_correction_in_r²SCAN_eV": 0.09, "the_hole_as_it_relaxed_in_HSE06_directly,_with_that_method's_lengths_and_spins": {"atoms_with_at_least_0.1_of_the_hole's_spin": [{"atom": "O", "its_metals_(and_how_many_O_each_has)": "Zn at 2.00 Å (4 O), Ga at 2.00 Å (5 O), Zn at 2.11 Å (5 O)", "spin": 0.73}, {"atom": "O", "its_metals_(and_how_many_O_each_has)": "Ga at 1.89 Å (5 O), Zn at 2.15 Å (5 O), In at 2.20 Å (6 O), In at 2.33 Å (5 O)", "spin": 0.17, "from_the_first_Å": 2.29}], "from_the_chosen_site_Å": 0.42, "from_the_other_charges'_forms_Å": {"+2": 2.6}, "film's_change": {"furthest_move": "O by 0.43 Å", "bonds_broken": "2 In–O and 1 Zn–O", "bonds_made": "1 In–O and 1 Zn–O"}, "formation_energy_eV": {"HSE06, relaxed": 1.66}}}], "between_the_charges'_forms_in_r²SCAN_Å": {"+2 and +1": 2.5}, "levels_from_the_conduction_edge_eV": {"(+2/0)": {"r²SCAN": -1.27, "HSE06": -1.39, "DD-PBE0": -1.76, "HISS": -1.81, "HSE06, relaxed": -1.43}, "(+2/+1)": {"r²SCAN": -1.23, "HSE06": -1.14, "DD-PBE0": -1.51, "HISS": -1.54, "HSE06, relaxed": -1.19}, "(+1/0)": {"r²SCAN": -1.32, "HSE06": -1.65, "DD-PBE0": -2.02, "HISS": -2.08, "HSE06, relaxed": -1.66}}, "those_levels_over_the_valence_edge_eV": {"(+2/0)": {"r²SCAN": 0.17, "HSE06": 1.11, "DD-PBE0": 1.59, "HISS": 1.63, "HSE06, relaxed": 1.17}, "(+2/+1)": {"r²SCAN": 0.22, "HSE06": 1.36, "DD-PBE0": 1.85, "HISS": 1.89, "HSE06, relaxed": 1.4}, "(+1/0)": {"r²SCAN": 0.13, "HSE06": 0.85, "DD-PBE0": 1.34, "HISS": 1.36, "HSE06, relaxed": 0.94}}, "correlation_energy_U,_the_second_electron's_level_less_the_first's_eV": {"r²SCAN": -0.09, "HSE06": -0.5, "DD-PBE0": -0.51, "HISS": -0.53, "HSE06, relaxed": -0.47}, "note_on_the_runs": "A run of rough relaxations has up to four, with the time of all and the steps of the longest.", "run_times": ["rough r²SCAN relaxations of a search, in our DFT code, 35 runs (174 atoms): 107 to 1,624 s each on 4 vCPUs (AMD EPYC, Intel Xeon).", "relaxations with a learned potential, and not DFT (174 atoms): 7 s on one shared H100.", "r²SCAN relaxation and single point, in our DFT code, 3 runs (174 atoms): 173 to 307 s each on 8 vCPUs (AMD EPYC).", "single points in HSE06, DD-PBE0, HISS, with the search for lower states, in our DFT code, 2 runs (174 atoms): 61 to 117 s each on one H100.", "HSE06 relaxation and single point, in our DFT code, 3 runs (174 atoms): 25 to 64 s each on one H100.", "r²SCAN force constants by finite differences, in our DFT code, 2 runs (174 atoms): 232 to 885 s each on 8 vCPUs (AMD EPYC, Intel Xeon).", "rough r²SCAN relaxations of a search, in our DFT code (174 atoms): 66 s on 8 vCPUs (AMD EPYC).", "single points in HSE06, DD-PBE0, HISS, with the search for lower states, in our DFT code (174 atoms): 47 s on one H200.", "HSE06 relaxation and single point, in our DFT code (174 atoms): 20 s on one H200.", "single points in r²SCAN, HSE06, DD-PBE0, HISS, with the search for lower states, in our DFT code (174 atoms): 126 s on one H200.", "single points in HSE06, with the search for lower states, in our DFT code (174 atoms): 36 s on one H200."]}